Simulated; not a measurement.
{"formula": "GaSF", "space_group": "P3m1", "property": "band gap", "method": {"name": "HSE06, without phonons or spin–orbit coupling, but for the values that name the coupling", "program": "dft", "known_error": "In our tests on crystals other than halides to which it gave 4 to 6 eV, HSE06 missed 14 measured band gaps by 0.4 eV on average, nearly always too narrow, and 28 edges of absorption by as much, either way."}, "structure": {"cell": {"a": 3.634, "c": 4.999}, "sites": [["Ga", "1a", 0, 0, 0], ["S", "1b", "1/3", "2/3", 0.1831], ["F", "1a", 0, 0, 0.6484]], "relaxed_in": "r²SCAN+rVV10", "starting_structure": "a calculated one from the Alexandria database"}, "values": {"band_gap_eV": 4.56, "gap_type": "direct", "valence_top_at": "Γ", "conduction_bottom_at": "Γ", "least_direct_gap_eV": 4.56, "band_gap_with_spin_orbit_eV": 4.55}, "ground_state": {"method": "r²SCAN+rVV10", "program": "dft", "energy_above_hull_meV_per_atom": 139, "band_gap_eV": 3.8, "magnetic_order": "none"}, "notes_on_the_results": {"notes": ["The gap with spin–orbit coupling is HSE06's, less the 0.01 eV that the coupling takes from the gap in r²SCAN on this structure."]}, "run_times": {"this_property": ["HSE06 single point with band energies (3 atoms, 100 k-points, bands at 3 k-points): 10 s on 16 vCPUs (AMD EPYC).", "r²SCAN single point, 2 runs (3 atoms): 5 s (240 k-points) and 6 s (800 k-points) on 4 vCPUs (AMD EPYC).", "r²SCAN single point with band energies, 2 runs (3 atoms, 240 k-points): 7 s (bands at 36 k-points) and 8 s (bands at 118 k-points) on 4 vCPUs (AMD EPYC).", "r²SCAN+SOC single point with band energies (3 atoms, 240 k-points, with a search for the band edges over many further k-points): 14 s on 4 vCPUs (AMD EPYC).", "Together these used 5.3 vCPU-minutes.", "Of these, the runs added for a study of the band edges with spin–orbit coupling (methods run: r²SCAN, r²SCAN+SOC) used 2.7 vCPU-minutes.", "A calculation may also rest on runs that weren't added for it."]}}